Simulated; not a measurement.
{"formula": "Cs3HgMn2Br9", "space_group": "R3m", "property": "effective masses", "method": {"name": "r²SCAN+U+rVV10 without spin–orbit coupling or phonons, as the bare bands' conductivity masses, averaged over each edge's carriers at 300 K", "program": "The DFT code and BoltzTraP2 26.3.1", "known_error": "We have no test on magnets, whose masses depend strongly on the functional and the U."}, "notes": ["A carrier's mass is the harmonic mean over directions.", "The distance to the next band is the least at one k-point, among the states within 0.1 eV of the edge.", "The masses are averaged over magnetic domains.", "Spin–orbit coupling on its heavy atoms can change the masses markedly.", "The moments are held in their order, which a real crystal may have lost at 300 K. Another order, even of nearly the same energy, can halve or double a heavy mass.", "Values are capped at 50 mₑ. A heavier mass is only rough, and the interpolation's noise can make it far too light.", "These masses can depend strongly on the U, and with the same U two codes differed by a quarter in one of our tests. Real carriers in such a crystal may hop as small polarons, which are left out.", "The remaining notes are on the crystal's structure and ground state.", "In our tests on five chlorides and bromides, the gap in r²SCAN with a U was up to 1.5 eV too narrow.", "r²SCAN+U+rVV10 can choose the wrong magnetic order, or give one to a crystal that really has none."], "values": {"electron_mass_mₑ": 0.56, "electron_masses_by_direction_mₑ": {"in the ab plane": 0.41, "along c": 2.3}, "electron_density_of_states_mass_mₑ": 0.64, "effective_density_of_conduction_states_at_300_K_per_cm3": 1.3e+19, "distance_to_the_next_conduction_band_of_its_spin_eV": 0.66, "hole_mass_mₑ": 1.8, "hole_masses_by_direction_mₑ": {"in the ab plane": 1.2, "along c": "over 50"}, "hole_density_of_states_mass_mₑ": 4.4, "effective_density_of_valence_states_at_300_K_per_cm3": 2.3e+20, "distance_to_the_next_valence_band_of_its_spin_eV": 0.09}, "structure": {"cell": {"a": 7.649, "c": 29.12}, "sites": [["Cs", "3a", 0, 0, 0], ["Cs", "3a", 0, 0, 0.2222], ["Cs", "3a", 0, 0, 0.4461], ["Hg", "3a", 0, 0, 0.6089], ["Mn", "3a", 0, 0, 0.7219], ["Mn", "3a", 0, 0, 0.8337], ["Br", "9b", 0.1621, 0.8379, 0.7785], ["Br", "9b", 0.1667, 0.8333, 0.3354], ["Br", "9b", 0.1707, 0.8293, 0.5539]], "relaxed_in": "r²SCAN+U+rVV10 (U = 1.7 eV on Mn)", "starting_structure": "a calculated one, made by putting other elements into a structure from the Materials Project or the Crystallography Open Database and relaxing it with the learned potential PET-OMat"}, "ground_state": {"method": "r²SCAN+U+rVV10", "program": "dft", "energy_above_hull_meV_per_atom": 11, "magnetic_order": "antiferromagnetic"}, "notes_on_the_results": {"notes": ["Holes: 1.20 mₑ in the ab plane and 290 along c, with a harmonic mean of 1.80. Their density-of-states mass, with all bands and valleys, is 4.41 mₑ. At the edge's own wavevector, the next band of its spin lies 0.13 eV lower. Among the states within 0.1 eV of the edge, that vertical distance falls to about 0.09 eV.", "The magnetic cell is twice as large as the crystal's primitive cell. That folds the bands, so the next band can be the same one, brought from another wavevector."]}, "run_times": {"this_property": ["r²SCAN+U+rVV10 single point with band energies, 6 runs (30 atoms, 64 k-points, spin-polarised): from 1.7 min (bands at 21 k-points) to 28 min (bands at 320 k-points) on 16 vCPUs (Intel Xeon), summing to 69 min.", "BoltzTraP2, band interpolation and Boltzmann transport (30 atoms, 10 bands, 408 irreducible k-points): 7 s on 4 vCPUs (AMD EPYC).", "Together these used 18 vCPU-hours."]}}